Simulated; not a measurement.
{"formula": "Cs2CaCdBi2", "space_group": "P-4m2", "property": "electric field gradients and quadrupole couplings", "method": {"name": "r²SCAN+rVV10", "program": "dft", "known_error": "In our tests on 74 crystals, 83 quadrupole couplings of various elements lay typically 10% from the measured ones, and within 25% four times in five, though small ones can be far off."}, "notes": ["The gradients are for atoms at rest. Vzz is the tensor's principal value of largest size. A coupling is the size of eQVzz/h, for the isotope's tabulated quadrupole moment Q (Stone, IAEA, INDC(NDS)-0833, 2021, and for Bi arXiv:2503.19488). The gradients are calculated with harder PAW data than usual, which can change the gradients at elements other than Bi by about a tenth.", "Spin–orbit coupling is left out, which can move the gradients at and beside Bi. In our tests it moved some heavy elements' by next to nothing, and Bi's in Bi₂Se₃ by over half.", "The remaining notes are on the crystal's structure and ground state.", "The ground state's two gaps alone don't show whether spin–orbit coupling has inverted the bands.", "Without spin–orbit coupling, the gap in r²SCAN+rVV10 of a compound of Pb, Bi or Po can be far wider than the real one, as it is in PbTe and Bi₂Te₃.", "With spin–orbit coupling a gap in r²SCAN+rVV10 is usually too narrow, unless the bands are inverted, so it needn't be nearer the real one than the gap without."], "values": {"sites": {"Cs": {"Vzz_1e21_V_per_m2": -2.18, "asymmetry": 0.19, "isotope": "133Cs", "quadrupole_coupling_size_MHz": 0.181, "highest_NQR_line_MHz": 0.039}, "Ca": {"Vzz_1e21_V_per_m2": 0.26, "asymmetry": 0.0, "isotope": "43Ca", "quadrupole_coupling_size_MHz": 0.253, "highest_NQR_line_MHz": 0.054}, "Cd": {"Vzz_1e21_V_per_m2": 3.46, "asymmetry": 0.0}, "Bi": {"Vzz_1e21_V_per_m2": -58.5, "asymmetry": 0.66, "Vzz_axis": "at right angles to c", "isotope": "209Bi", "quadrupole_coupling_size_MHz": 597, "highest_NQR_line_MHz": 95.8}}}, "structure": {"cell": {"a": 5.168, "c": 9.056}, "sites": [["Cs", "2g", 0, 0.5, 0.3563], ["Ca", "1a", 0, 0, 0], ["Cd", "1b", 0.5, 0.5, 0], ["Bi", "2g", 0, 0.5, 0.8044]], "relaxed_in": "r²SCAN+rVV10", "starting_structure": "a calculated one from the Open Quantum Materials Database"}, "ground_state": {"method": "r²SCAN+rVV10", "program": "dft", "energy_above_hull_meV_per_atom": 0, "magnetic_order": "none"}, "notes_on_the_results": {"notes": ["By Löwdin's projections, Bi's p orbital along the axis of Vzz holds 1.46 electrons, and the two across it 1.33 each on average. These counts move charge from anions to cations, so they compare only between sites with like neighbours, and to about 0.03 electron. In our tests an imbalance of under 0.2 electron followed the gradient poorly."]}, "run_times": {"this_property": ["r²SCAN+rVV10 single point with electric field gradients (6 atoms, 150 k-points, 800 eV cutoff): 23 s on 4 vCPUs (AMD EPYC).", "r²SCAN+rVV10 single point (6 atoms, 150 k-points): 27 s on 4 vCPUs (Intel Xeon).", "Together these used 3.3 vCPU-minutes."]}}